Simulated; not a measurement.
{"material": "amorphous SiO₂/largely crystalline HfO₂ with an oxide layer of 75% Na and 25% Mo", "family": "dipole layers between amorphous silica and largely crystalline hafnia", "design": {"dopant": "Na", "codopant": "Mo", "share": 25}, "added_cations_1e14_per_cm2": {"Mo": 1.81, "Na": 5.44}, "method": "Learned potentials made this structure. NEP89 quenched the two films, and PET-MAD relaxed them, and then, with every mass set to 25 u, melted the middle of the stack at 5000 K, held it at 3200 K for 4.5 ps, cooled it to 1400 K in 9 ps and then to 100 K, and relaxed it. r²SCAN at 500 eV (PAW, Γ point, dipole correction) then relaxed it for up to 12 steps, towards 0.12 eV/Å. Atoms tagged 0 stayed where the potentials put them, and those tagged 2 moved as one body. The undoped stacks' and crystalline oxides' values were calculated beforehand in the DFT code, with the same PAW files. A threshold shift is the vacuum step of a blank, which is the same stack with a layer of HfO₂, less this stack's.", "check_against_measurements": "This method missed its check: for six elements, differences between mean shifts were 0.32 V off, where 0.25 was allowed and predicting no change gives 0.44. That supports a large change's direction, and not its size. The other quantities are unchecked. No measured shift was compared for Mo. No measured shift was compared for Na.", "limits": "There is no silicon channel, gate metal or fixed charge, and the layer was put at the interface by hand. The potentials have no explicit long-range electrostatics. PET-MAD's energies favour large dipoles more than r²SCAN's do, so it probably exaggerates differences between layers. The slab's free faces can set its gap. The melt's height is fixed by an assumed volume for each oxide, which the added thickness mostly repeats.", "note": "This is one small glass. Its step scatters from glass to glass by 0.6 to 1.2 V, depending on the layer, so only the mean of many is a prediction. A state's shares are as the DFT code divides it among the atoms, and another division would give other shares.", "zero_of_the_shifts": "The blank only adds HfO₂ to HfO₂, which should shift nothing, yet its vacuum step lies 0.26 ± 0.05 V from that of the stack with no layer, for an unknown cause. So the zero of these shifts is unsure by about that much, and those from the blank were mostly more negative than the measured ones.", "threshold_shift_of_all_cells_V": {"mean": -1.388, "standard_error": 0.07, "cells": 127, "mean_from_the_stack_with_no_layer": -1.122}, "r2SCAN": {"vacuum_step_hafnia_less_silica_eV": 0.469, "slab_gap_eV": 2.801, "highest_filled_state_shares": {"Si": 0.0, "O": 0.95, "Hf": 0.05, "Na": 0.0, "Mo": 0.0}, "lowest_empty_state_shares": {"Si": 0.0, "O": 0.4, "Hf": 0.04, "Na": 0.02, "Mo": 0.54}, "threshold_shift_V": -1.09, "largest_force_left_eV_per_angstrom": 0.111, "dopants": {"Mo": {"effective_coordination_number": 4.02, "oxygen_bond_angstrom": 1.785, "share_of_its_oxygens_on_Si": 0.0, "share_of_its_oxygens_on_Hf": 0.67}, "Na": {"effective_coordination_number": 3.75, "oxygen_bond_angstrom": 2.307, "share_of_its_oxygens_on_Si": 0.48, "share_of_its_oxygens_on_Hf": 0.48}}, "Si_O_Si_bridges": 45, "oxygens_on_one_Si": 6, "O_O_bonds": 0}, "structure_from_the_learned_potentials": {"cell_angstrom": [10.5, 10.5, 29.0], "elements": "Si O O Si Si O O O O Si O O O Si O Si O Si O O O O Si O Si Si Si Si O O Si O O O Si Si Si Si O O O O Si O O O Si O O O O O O O O Si O O O O O O O O O Si O Si O Si O Si O O O Hf O O Hf O Hf Hf Hf O O Hf Hf O Hf O O O Hf O Hf O O O O O Hf Hf O O Hf O Hf O O O O O O Hf Hf O O Hf O O O O O Hf O Hf O O O Hf O Hf O O O Hf Hf O O Hf O O O O Na O Mo O O O Na Mo O Na Na O O Na O O Na", "tags": "01111010111010101101110001110011001101001000010100111111110111100010000121221121212121122221121111212221221111211112212212112222221221121211212111111111111111111", "positions_angstrom": [[6.169, 8.598, 8.576], [0.76, 0.126, 11.56], [9.898, 3.137, 9.736], [9.92, 10.101, 10.914], [9.05, 6.818, 14.688], [3.147, 6.063, 6.816], [2.867, 5.07, 10.623], [7.966, 6.501, 6.073], [5.294, 8.175, 9.876], [7.99, 8.381, 12.277], [7.957, 8.641, 17.803], [3.481, 0.656, 8.236], [8.101, 6.138, 15.798], [1.668, 5.991, 7.507], [6.392, 8.499, 12.211], [1.436, 3.488, 6.207], [2.38, 9.965, 13.482], [1.688, 0.76, 12.78], [7.749, 8.847, 8.767], [1.123, 4.974, 13.919], [5.026, 1.256, 10.264], [1.574, 6.801, 11.898], [9.06, 3.06, 6.553], [9.16, 4.525, 7.198], [2.323, 1.757, 8.424], [9.523, 4.192, 10.892], [4.086, 5.008, 11.655], [1.543, 6.005, 10.458], [2.502, 4.258, 5.194], [5.231, 5.897, 5.416], [8.872, 7.891, 9.487], [7.979, 4.43, 10.882], [0.892, 1.212, 8.946], [1.892, 6.64, 8.986], [5.184, 7.789, 11.43], [10.126, 4.317, 13.777], [6.396, 6.218, 6.56], [3.313, 8.704, 13.724], [6.425, 4.864, 7.498], [9.197, 1.808, 7.586], [0.167, 8.75, 17.94], [5.918, 7.503, 7.416], [6.14, 3.351, 6.921], [2.119, 2.193, 6.872], [5.834, 2.175, 7.99], [2.962, 2.717, 9.574], [3.899, 4.96, 5.844], [3.882, 8.236, 12.25], [10.445, 3.09, 5.613], [4.702, 3.563, 6.172], [2.382, 7.408, 14.28], [2.899, 1.531, 11.953], [0.074, 5.385, 10.48], [9.995, 3.551, 12.35], [5.26, 6.129, 11.469], [3.82, 2.222, 10.873], [4.682, 3.502, 11.485], [9.069, 0.716, 10.059], [7.493, 2.953, 6.038], [3.491, 5.326, 13.135], [8.334, 7.412, 10.984], [10.136, 8.833, 9.907], [9.515, 3.63, 15.096], [9.209, 6.753, 8.404], [0.376, 6.528, 6.586], [5.028, 0.92, 8.655], [8.856, 9.738, 12.113], [9.854, 1.72, 9.069], [5.696, 10.062, 8.155], [9.309, 6.097, 6.956], [1.32, 4.409, 7.567], [2.056, 6.136, 13.313], [7.388, 10.189, 21.988], [5.763, 4.918, 16.361], [2.135, 2.454, 23.754], [5.639, 3.825, 22.278], [4.134, 2.34, 14.365], [0.859, 1.6, 13.799], [3.89, 6.409, 23.381], [10.379, 7.378, 15.328], [2.138, 3.824, 22.28], [4.198, 9.868, 16.718], [9.138, 9.075, 22.281], [2.388, 0.319, 16.684], [5.641, 5.263, 23.804], [7.286, 2.35, 19.678], [0.087, 7.571, 19.741], [7.387, 7.663, 21.797], [0.39, 6.41, 23.381], [0.386, 7.662, 21.796], [9.138, 7.705, 23.754], [5.694, 8.67, 20.226], [1.771, 10.146, 18.462], [5.64, 0.014, 23.804], [2.231, 4.609, 18.3], [5.678, 0.684, 16.083], [9.026, 6.457, 19.79], [9.133, 3.169, 20.14], [2.135, 7.704, 23.756], [2.053, 1.132, 19.886], [2.138, 9.074, 22.282], [7.39, 6.41, 23.38], [3.883, 7.662, 21.798], [5.787, 1.1, 19.922], [0.388, 1.161, 23.378], [0.388, 10.188, 21.99], [0.447, 2.426, 19.635], [6.455, 6.306, 18.847], [3.861, 3.242, 18.199], [2.358, 5.478, 16.436], [0.384, 2.412, 21.794], [0.97, 6.269, 18.434], [10.486, 0.702, 18.528], [7.643, 4.211, 16.151], [7.477, 7.742, 19.659], [9.138, 0.013, 23.804], [3.882, 2.412, 21.795], [5.419, 4.759, 18.393], [0.39, 4.939, 21.991], [2.139, 0.012, 23.805], [0.802, 3.298, 17.883], [5.636, 2.455, 23.75], [2.105, 8.662, 20.014], [4.062, 8.008, 19.278], [2.141, 5.262, 23.806], [3.889, 1.161, 23.379], [9.136, 2.455, 23.75], [3.889, 4.938, 21.991], [5.636, 7.705, 23.752], [9.139, 3.826, 22.278], [3.8, 5.973, 18.924], [7.389, 1.162, 23.377], [3.888, 10.188, 21.991], [7.977, 0.827, 18.441], [1.981, 3.774, 20.175], [5.638, 9.076, 22.28], [4.001, 1.81, 19.725], [7.384, 2.414, 21.794], [5.688, 3.666, 20.121], [1.368, 7.158, 16.664], [9.14, 5.264, 23.804], [9.166, 9.039, 20.14], [7.389, 4.941, 21.988], [3.86, 10.374, 18.753], [6.924, 2.548, 10.573], [6.191, 0.782, 13.182], [9.041, 10.085, 17.745], [8.208, 7.897, 13.8], [7.255, 3.525, 17.956], [2.711, 8.383, 17.425], [3.831, 4.372, 15.257], [5.704, 1.667, 14.573], [6.935, 3.029, 14.668], [0.956, 1.978, 15.997], [9.182, 1.159, 13.99], [9.223, 5.676, 13.523], [5.158, 8.417, 17.645], [7.162, 5.39, 12.559], [9.153, 0.017, 16.085], [4.39, 8.936, 14.868], [6.258, 7.32, 16.196]]}, "structure_after_r2SCAN": {"cell_angstrom": [10.5, 10.5, 29.0], "elements": "Si O O Si Si O O O O Si O O O Si O Si O Si O O O O Si O Si Si Si Si O O Si O O O Si Si Si Si O O O O Si O O O Si O O O O O O O O Si O O O O O O O O O Si O Si O Si O Si O O O Hf O O Hf O Hf Hf Hf O O Hf Hf O Hf O O O Hf O Hf O O O O O Hf Hf O O Hf O Hf O O O O O O Hf Hf O O Hf O O O O O Hf O Hf O O O Hf O Hf O O O Hf Hf O O Hf O O O O Na O Mo O O O Na Mo O Na Na O O Na O O Na", "tags": "01111010111010101101110001110011001101001000010100111111110111100010000121221121212121122221121111212221221111211112212212112222221221121211212111111111111111111", "positions_angstrom": [[6.169, 8.598, 8.576], [0.718, 0.255, 11.535], [9.947, 3.16, 9.687], [9.918, 10.13, 10.905], [9.351, 6.802, 14.645], [3.147, 6.063, 6.816], [2.95, 5.098, 10.595], [7.966, 6.501, 6.073], [5.35, 8.178, 9.892], [8.087, 8.325, 12.291], [8.328, 8.75, 17.76], [3.481, 0.656, 8.236], [8.521, 6.12, 15.838], [1.668, 5.991, 7.507], [6.486, 8.417, 12.269], [1.436, 3.488, 6.207], [2.284, 9.875, 13.337], [1.729, 0.778, 12.743], [7.749, 8.847, 8.767], [1.332, 4.942, 13.952], [5.053, 1.238, 10.254], [1.653, 6.768, 11.931], [9.06, 3.06, 6.553], [9.16, 4.525, 7.198], [2.323, 1.757, 8.424], [9.608, 4.159, 10.91], [4.184, 5.007, 11.612], [1.597, 6.001, 10.477], [2.502, 4.258, 5.194], [5.231, 5.897, 5.416], [8.894, 7.908, 9.478], [8.055, 4.301, 11.022], [0.892, 1.212, 8.946], [1.892, 6.64, 8.986], [5.283, 7.76, 11.437], [10.355, 4.26, 13.743], [6.396, 6.218, 6.56], [3.395, 8.778, 13.632], [6.425, 4.864, 7.498], [9.197, 1.808, 7.586], [0.515, 8.933, 17.868], [5.918, 7.503, 7.416], [6.14, 3.351, 6.921], [2.119, 2.193, 6.872], [5.834, 2.175, 7.99], [2.982, 2.723, 9.559], [3.899, 4.96, 5.844], [3.961, 8.254, 12.179], [10.445, 3.09, 5.613], [4.702, 3.563, 6.172], [2.618, 7.429, 14.262], [2.967, 1.485, 11.912], [0.121, 5.388, 10.48], [10.229, 3.517, 12.303], [5.378, 6.106, 11.428], [3.864, 2.223, 10.848], [4.735, 3.491, 11.442], [9.046, 0.74, 10.062], [7.493, 2.953, 6.038], [3.645, 5.333, 13.105], [8.406, 7.387, 10.968], [10.149, 8.879, 9.873], [9.717, 3.554, 15.039], [9.209, 6.753, 8.404], [0.376, 6.528, 6.586], [5.028, 0.92, 8.655], [8.89, 9.712, 12.1], [9.854, 1.72, 9.069], [5.696, 10.062, 8.155], [9.309, 6.097, 6.956], [1.32, 4.409, 7.567], [2.221, 6.137, 13.339], [7.761, 10.372, 21.931], [6.081, 5.024, 16.284], [2.507, 2.637, 23.696], [6.011, 4.008, 22.221], [4.361, 2.434, 14.202], [1.028, 1.674, 13.804], [4.263, 6.592, 23.324], [10.678, 7.445, 15.206], [2.51, 4.007, 22.223], [4.501, 10.041, 16.579], [9.51, 9.259, 22.224], [2.735, 0.569, 16.622], [6.013, 5.447, 23.747], [7.636, 2.499, 19.646], [0.485, 7.758, 19.699], [7.759, 7.847, 21.739], [0.763, 6.594, 23.324], [0.758, 7.846, 21.739], [9.51, 7.888, 23.697], [6.079, 8.788, 20.133], [2.118, 10.343, 18.377], [6.012, 0.197, 23.746], [2.59, 4.803, 18.249], [6.031, 0.815, 15.855], [9.449, 6.61, 19.808], [9.489, 3.326, 20.066], [2.508, 7.887, 23.699], [2.415, 1.312, 19.81], [2.51, 9.258, 22.225], [7.762, 6.593, 23.323], [4.255, 7.846, 21.74], [6.108, 1.281, 19.904], [0.761, 1.344, 23.321], [0.76, 10.371, 21.933], [0.808, 2.614, 19.577], [6.946, 6.44, 18.64], [4.219, 3.433, 18.129], [2.679, 5.647, 16.367], [0.757, 2.595, 21.737], [1.354, 6.47, 18.382], [10.829, 0.894, 18.463], [7.904, 4.24, 16.083], [7.879, 7.84, 19.629], [9.51, 0.197, 23.747], [4.254, 2.595, 21.738], [5.778, 4.936, 18.341], [0.762, 5.123, 21.934], [2.511, 0.196, 23.748], [1.161, 3.502, 17.831], [6.008, 2.638, 23.692], [2.466, 8.849, 19.932], [4.432, 8.253, 19.174], [2.513, 5.445, 23.748], [4.261, 1.344, 23.322], [9.508, 2.638, 23.693], [4.261, 5.122, 21.934], [6.008, 7.888, 23.695], [9.511, 4.009, 22.221], [4.208, 6.19, 18.826], [7.761, 1.345, 23.32], [4.26, 10.371, 21.934], [8.304, 0.918, 18.483], [2.36, 3.96, 20.114], [6.01, 9.259, 22.223], [4.34, 2.004, 19.668], [7.756, 2.598, 21.736], [6.065, 3.863, 20.061], [1.687, 7.32, 16.585], [9.512, 5.447, 23.747], [9.533, 9.205, 20.056], [7.762, 5.124, 21.931], [4.218, 10.526, 18.653], [7.068, 2.256, 11.033], [6.471, 1.001, 12.911], [9.379, 10.219, 17.745], [8.391, 7.819, 13.787], [7.561, 3.575, 17.874], [3.019, 8.594, 17.273], [4.13, 4.429, 15.269], [5.949, 1.802, 14.36], [7.107, 3.218, 14.473], [1.165, 2.101, 15.996], [9.378, 1.259, 14.085], [9.463, 5.634, 13.493], [5.47, 8.601, 17.487], [7.258, 5.304, 12.71], [9.464, 0.182, 16.09], [4.49, 9.244, 14.672], [6.862, 7.406, 16.463]]}, "run_times": ["melt and quench of 2 cells with the learned potential PET-MAD, 64 runs (161 atoms): 1,928 to 7,036 s each on 4 vCPUs (AMD EPYC, Intel Xeon).", "r²SCAN relaxation, 127 runs (161 atoms): 103 to 718 s each on 16 vCPUs (AMD EPYC, Intel Xeon).", "HSE06 single point, 4 runs (161 atoms): 745 to 790 s each on 16 vCPUs (AMD EPYC, Intel Xeon)."]}